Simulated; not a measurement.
{"formula": "Cu2Al2TeSe3", "space_group": "C2", "property": "Bader charges", "method": {"name": "r²SCAN, with Bader's analysis of the density", "program": "our DFT code", "known_error": "In our tests on over 100 crystals, our DFT code's and VASP's mean charges of an element differed by 0.01 e in the median, and by about 0.3 e at most, in perchlorates, where our DFT code's match a calculation with all the electrons."}, "notes": ["A Bader charge is not an oxidation state: in a salt it's usually smaller, and in an alloy it also counts how the atoms share the space.", "Our own script averages the atoms' charges, and gives any maximum of the density on a bond between two like atoms of a non-metal or metalloid to those atoms.", "The values leave out spin–orbit coupling.", "The remaining notes are on the crystal's structure and ground state.", "r²SCAN puts Cu's and Ag's filled d levels too high, so such a compound's gap is typically 0.6 to 1.1 eV too narrow, and can close."], "values": {"mean_charges_e": {"Cu": 0.37, "Al": 2.15, "Te": -1.12, "Se": -1.31}, "mean_basin_volumes_Å3": {"Cu": 15.7, "Al": 6.9, "Te": 39.7, "Se": 32.9}}, "structure": {"cell": {"a": 12.588, "b": 5.706, "c": 5.711, "beta": 116.32}, "sites": [["Cu", "4c", 0.131, 0, 0.8682], ["Al", "4c", 0.1294, 0.5246, 0.3908], ["Te", "2a", 0, 0.2562, 0], ["Se", "2b", 0, 0.7639, 0.5], ["Se", "4c", 0.2499, 0.2649, 0.746]], "relaxed_in": "r²SCAN", "starting_structure": "a calculated one from the Open Quantum Materials Database"}, "ground_state": {"method": "r²SCAN", "program": "our DFT code", "energy_above_hull_meV_per_atom": 16, "magnetic_order": "none"}, "run_times": {"this_property": ["Our DFT code, r²SCAN single point with Bader charges (8 atoms, 200 k-points): 18 s on 4 vCPUs (AMD EPYC)."]}}